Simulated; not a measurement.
{"formula": "FeF3", "space_group": "P6/mmm", "property": "magnetocrystalline anisotropy and orbital moments", "method": {"name": "r²SCAN with spin–orbit coupling, in the projected form, by second variation, without the spins' canting", "program": "dft", "known_error": "On insulators with first-row d³ or high-spin d⁵ ions in our tests, it missed the measured anisotropy by up to 0.35 meV per magnetic atom. On eight of those in the DFT code, second variation missed by up to 0.13 meV, which was half of that crystal's measured value, and gave the wrong sign for one with a tiny anisotropy. r²SCAN has no unique form for spins that can tilt. On 60 random magnets with small cells, in the DFT code but with older PAW data and coarser k-meshes, the spin–orbit part in its multicollinear form, which we trust less, differed from the projected form's by a median of 21%, and had the other sign for 6."}, "notes": ["These values belong to the calculated collinear order, which may well not be the real one, and another order would have others.", "The anisotropy is for 0 K, and includes the dipolar energy. We haven't tested the orbital moments against measurements.", "An element's sites are numbered as they come in the structure.", "The remaining notes are on the crystal's structure and ground state.", "In our tests on five chlorides and bromides, the gap in r²SCAN with a U was up to 1.5 eV too narrow. We have tested no fluoride, whose gap may be several eV too narrow.", "r²SCAN+U can choose the wrong magnetic order, or give one to a crystal that really has none."], "caution": "The crystal's structure or ground state is in some doubt; see the notes after the results.", "structure": {"cell": {"a": 7.472, "c": 3.858}, "sites": [["Fe", "3f", 0.5, 0, 0], ["F", "3g", 0.5, 0, 0.5], ["F", "6l", 0.2117, 0.4234, 0]], "relaxed_in": "r²SCAN+U (U = 2.5 eV on Fe)", "starting_structure": "a calculated one from the Open Quantum Materials Database"}, "values": {"anisotropy_constant_MJ_per_m3": 0.12, "anisotropy_energy_meV_per_magnetic_atom": 0.045, "easy_axis": "[120]", "hard_axis": "c", "direction_is_clear_of_the_known_error": false, "orbital_moments_μB": {"spins along [120]": {"Fe": 0.012}, "spins along a": {"Fe": 0.011}}}, "ground_state": {"method": "r²SCAN+U", "program": "dft", "energy_above_hull_meV_per_atom": 19, "magnetic_order": "antiferromagnetic"}, "notes_on_the_results": {"notes": ["In the calculated order, spins are opposed in 2/3 of the Fe–Fe pairs at 3.74 Å and in all at 3.86 Å. The real crystal's pattern can be another.", "Spin–orbit coupling is added to the collinear state by second variation. In r²SCAN the spin moments within atomic spheres are Fe ±4.01; F2 ±0.18 and 0.00 μB. This calculation leaves out the U, so its moments and gap differ from the ground state's. Without spin–orbit coupling, and on a rough k-mesh, the gap is about 2.6 eV.", "The easiest direction comes out as [120]. Spins along a cost 0.045 meV per magnetic atom more, and along c, the hardest, 0.086. The barrier between the first two is K = 0.116 MJ/m³, to within about 0.001 from the k-points and their smearing. K is less than semilocal functionals usually miss by in an insulator, so which direction is easier isn't settled. The order has less symmetry than the crystal, and this is for the domain whose spins are reversed by the shortest step along [110] and kept by that along a.", "In meV per magnetic atom, the energy along a less that along [120] is made of +0.0082 from spin–orbit coupling in second variation and +0.0370 from the dipolar fields between the atoms (without a sample's shape). Half the change in each element's spin–orbit energy is Fe +0.0084, F −0.0002. That splits what two elements cause together equally between them, and would add up to the first part if second order were exact.", "Orbital moments are means over a site's atoms, projected on orthogonalised (Löwdin) atomic orbitals, in second variation, and positive where parallel to the atom's spin.", "The dipolar part is summed over the spin density of the run without spin–orbit coupling. It leaves out each atom's field on itself, taking an atom to be all the points that lie nearest to it. With touching spheres as the atoms, it would be +0.0375 meV per magnetic atom, in place of +0.0370.", "In its projected form, r²SCAN sees the spin density only along the direction that is being tested, so a tilt of the spins away from that direction has no exchange field. Symmetry lets the spins cant when they lie along some of these directions. The projected form leaves out the energy of that canting, which can exceed the whole anisotropy, and reverse its sign. Second variation in the multicollinear form, which includes canting but can also give an ion a false anisotropy, above all one of spin ½, would make the whole energy along a less that along [120] +0.046 meV per magnetic atom, in place of +0.045.", "The finest k-mesh has 216 points, with a smearing of 0.05 eV. The directions are compared by their free energies at that smearing. The PAW data and the cutoff, of 627 eV, are the defaults of the DFT code.", "The remaining notes are on the crystal's structure and ground state.", "The crystal lies 19 meV per atom above another structure of this formula, a measured one (COD 1000476) in space group R-3c.", "A non-collinear magnetic order, of which none was calculated, is likely to be lower."]}, "run_times": {"this_property": ["r²SCAN single point (24 atoms, 3×3×3 k-mesh, spin-polarised): 46 s on 4 vCPUs (Intel Xeon).", "NumPy and SciPy, dipolar sum over the spin density: 35 s on 4 vCPUs (Intel Xeon).", "r²SCAN single point with force-theorem magnetic anisotropy, continued from the converged state, 2 runs (24 atoms, 3×3×3 k-mesh, 6×6×6 k-mesh for the non-self-consistent bands, spin-polarised): 10 to 14 min each on 4 vCPUs (Intel Xeon).", "Together these used 1.7 vCPU-hours."]}}